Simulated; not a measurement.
{"formula": "SnF2", "space_group": "P4_12_12", "property": "Seebeck coefficient against doping and temperature", "of": {"carriers": "electrons"}, "method": {"name": "Boltzmann equation at a constant relaxation time, on r²SCAN's bands with spin–orbit coupling", "program": "The DFT code and BoltzTraP2 26.3.1", "known_error": "In our only tests with gaps over 1 eV in r²SCAN, on three oxides and TiCoSb, whose gaps reach 2.2 eV, it fell short of all 14 measured coefficients, typically by a third. Our checks add no k-points between the lines that a note describes, so a value can occasionally be off by several times what they show, above all where many bands cross near an edge, as in a supercell."}, "notes": ["Each mass is that of one parabolic band with as many electrons and the same conductivity or Seebeck coefficient.", "The values without an axis are for grains of all orientations side by side.", "While one sign of carrier conducts, the coefficient depends on how the relaxation time changes with energy, and not on its length. The second set of values has scattering in proportion to the density of states, which in doped crystals missed measurements by more, nearly always falling short, and sometimes had the wrong sign.", "Doping only moves the Fermi level in the static crystal's bands, which is crude at 10²¹ per cm³. Phonon drag and polarons are left out, and whether the crystal can be so doped or so heated isn't calculated.", "The remaining notes are on the crystal's structure and ground state.", "A real form can lie above another if it is made at high pressure or temperature. DFT can also misrank two forms, as r²SCAN puts rutile above anatase, and hcp Co above bcc.", "The gap of a halide in r²SCAN is typically 25 to 35% too narrow, by our tests."], "caution": "Some of these results are doubtful; see the notes after them.", "structure": {"cell": {"a": 5.056, "c": 8.594}, "sites": [["Sn", "4a", 0.0024, 0.0024, 0], ["F", "8b", 0.1349, 0.2789, 0.6569]], "relaxed_in": "r²SCAN", "starting_structure": "a calculated one from the Materials Project"}, "values": {"net_doping_per_cm3": [1e+18, 1e+19, 1e+20, 1e+21], "seebeck_coefficient_microvolt_per_K": {"300 K": [-548, -352, -171, -66], "600 K": [-661, -464, -273, -120], "900 K": [-728, -530, -335, -160]}, "seebeck_coefficient_with_scattering_by_density_of_states_microvolt_per_K": {"300 K": [-492, -296, -113, -14], "600 K": [-580, -382, -190, -50], "900 K": [-642, -444, -250, -90]}, "seebeck_coefficient_by_axis_microvolt_per_K": {"a": {"300 K": [-546, -349, -167, -55], "600 K": [-650, -452, -261, -105], "900 K": [-713, -515, -320, -146]}, "c": {"300 K": [-552, -356, -177, -80], "600 K": [-679, -481, -291, -138], "900 K": [-747, -549, -354, -175]}}, "conductivity_over_relaxation_time_1e18_per_ohm_m_s": {"300 K": [0.033, 0.33, 3.3, 26], "600 K": [0.029, 0.29, 2.8, 23], "900 K": [0.025, 0.25, 2.4, 21]}, "conductivity_over_relaxation_time_by_axis_1e18_per_ohm_m_s": {"a": {"300 K": [0.032, 0.32, 3.1, 22], "600 K": [0.026, 0.26, 2.5, 19], "900 K": [0.021, 0.21, 2.1, 17]}, "c": {"300 K": [0.037, 0.37, 3.6, 33], "600 K": [0.035, 0.35, 3.5, 32], "900 K": [0.033, 0.33, 3.2, 31]}}, "fermi_level_above_the_conduction_band_bottom_eV": {"300 K": [-0.1, -0.04, 0.04, 0.18], "600 K": [-0.26, -0.14, -0.01, 0.16], "900 K": [-0.46, -0.28, -0.09, 0.13]}, "conductivity_mass_in_electron_masses": {"300 K": [0.84, 0.84, 0.86, 1.1], "600 K": [0.96, 0.97, 0.99, 1.2], "900 K": [1.1, 1.1, 1.2, 1.3]}, "seebeck_mass_in_electron_masses": {"300 K": [1.5, 1.5, 1.6, 2.2], "600 K": [1.8, 1.8, 1.9, 2.3], "900 K": [2.0, 2.0, 2.1, 2.2]}, "highest_power_factor_over_relaxation_time_1e10_W_per_m_K2_s": {"300 K": 12, "600 K": 34, "900 K": 55}, "doping_at_that_power_factor_per_cm3": {"300 K": 6e+20, "600 K": 8e+20, "900 K": 1e+21}, "seebeck_coefficient_at_that_power_factor_microvolt_per_K": {"300 K": -81, "600 K": -130, "900 K": -160}, "with_a_coefficient_of_at_least_100_microvolt_per_K": {"highest_power_factor_over_relaxation_time_1e10_W_per_m_K2_s": {"300 K": 11}, "doping_at_that_power_factor_per_cm3": {"300 K": 4e+20}, "seebeck_coefficient_at_that_power_factor_microvolt_per_K": {"300 K": -101}}, "gap_of_these_bands_eV": 3.64}, "ground_state": {"method": "r²SCAN", "program": "dft", "energy_above_hull_meV_per_atom": 8, "magnetic_order": "none"}, "notes_on_the_results": {"notes": ["The bands have a gap of 3.64 eV, against a gap of 3.66 eV without spin–orbit coupling.", "Within 0.3 eV of their bottom, the conduction bands have minima at M (one valley, shared by 2 bands), at a point near k = (0.4, 0, 0) (4 valleys, in one spin–orbit branch, 0.12 eV higher) and at X (2 valleys, 0.29 eV higher). Here k is in the reciprocal axes of the conventional cell. Valleys with a barrier of under 15 meV between them count as one. Where the coupling parts the spins, a valley that is named for a point may lie beside it. Where two bands cross, the interpolation can make the crossing look like a valley.", "The sums count the calculated bands' states within 1.2 eV of the band edges, with BoltzTraP2's limit on the Fermi function's argument (fd._FD_XMAX) set to 60. For the second set, our script finds the mean squared velocity at each energy in bins of 0.005 meV, on up to eight randomly shifted k-meshes.", "BoltzTraP2 interpolated the bands from 398 k-points that symmetry leaves distinct, and misses further points near the edges by about 3 meV. The crystal's lattice planes lie up to 8.6 Å apart, so each k-point near a band edge was put on a line of 12 across the zone, at right angles to those planes. As a check, the sums were repeated with lines of half as many, and with a Fourier series that is smoother from one line to the next, each time with other random shifts. That changes the given tables of Seebeck coefficients and conductivities by 4% or less, with a coefficient's size taken as at least 86 μV/K and at most 500.", "The highest power factor is sought among the dopings of 10¹⁷ to 10²¹ per cm³ that give the coefficient the carriers' own sign, and leave the Fermi level within 0.5 eV of the gap. At 900 K it is still rising at one of those limits. At 300 K its coefficient is under 100 μV/K in size, so the carriers' own conduction of heat would leave a poor thermoelectric.", "The remaining notes are on the crystal's structure and ground state.", "The crystal lies 8 meV per atom above another structure of this formula, one from our own calculations in space group Pbcn."]}, "run_times": {"this_property": ["r²SCAN+SOC single point with band energies, 3 runs (12 atoms, 75 k-points): from 13 s (bands at 30 k-points) to 35 s (bands at 120 k-points) on 16 vCPUs (AMD EPYC), summing to 65 s.", "r²SCAN+SOC single point with band energies, 2 runs (12 atoms, 75 k-points): 4.5 min (bands at 127 k-points) and 6.5 min (bands at 126 k-points) on 4 vCPUs (Intel Xeon).", "BoltzTraP2, band interpolation and Boltzmann transport, 3 runs (12 atoms, 16 bands): from 14 s (398 irreducible k-points) to 26 s (251 irreducible k-points) on 4 vCPUs (AMD EPYC), summing to 66 s.", "BoltzTraP2, band interpolation and search for valleys (12 atoms, 16 bands, 151 irreducible k-points): 3 s on 4 vCPUs (AMD EPYC).", "Together these used 66 vCPU-minutes."]}}